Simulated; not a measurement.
{"formula": "Cs4UO2(CO3)3", "space_group": "C2/c", "property": "spin–orbit splittings at the band edges", "method": {"name": "r²SCAN with spin–orbit coupling", "program": "dft", "known_error": "In our tests on 11 semiconductors with no atom heavier than tellurium, r²SCAN's split-off energies were typically 5% under the measured ones (in Carrier and Wei, arXiv:cond-mat/0403409), while its gaps are usually too narrow, and its spin splittings have had only one test against measurement (Sakano et al., arXiv:1205.3005)."}, "notes": ["The bands, and so the gap, were made self-consistent with spin–orbit coupling, with no atom moved.", "The crystal has an inversion, which with time reversal keeps every level twofold, so no band's spins are split.", "Coordinates of k are in the reciprocal axes of the conventional cell.", "The remaining notes are on the crystal's structure and ground state.", "Where empty 5f levels set the gap, that in r²SCAN can be far narrower than a hybrid functional's, and we haven't tested it against measurement.", "With spin–orbit coupling a gap in r²SCAN is usually too narrow, so it needn't be nearer the real one than the gap without."], "structure": {"cell": {"a": 11.592, "b": 9.636, "c": 12.979, "beta": 93.67}, "sites": [["Cs", "8f", 0.1073, 0.1727, 0.0394], ["Cs", "8f", 0.1855, 0.3325, 0.3461], ["U", "4e", 0, 0.685, 0.25], ["C", "4e", 0, 0.9847, 0.25], ["C", "8f", 0.1151, 0.4609, 0.5933], ["O", "4e", 0, 0.115, 0.25], ["O", "8f", 0.038, 0.0888, 0.6747], ["O", "8f", 0.0579, 0.4742, 0.1622], ["O", "8f", 0.0923, 0.3282, 0.5865], ["O", "8f", 0.1435, 0.3152, 0.8158], ["O", "8f", 0.1877, 0.4808, 0.0407]], "relaxed_in": "r²SCAN", "starting_structure": "a calculated one from the Materials Project"}, "values": {"r²SCAN_gap_without_the_coupling_eV": 2.51, "r²SCAN_gap_with_the_coupling_eV": 2.32, "valence_top_at": "zone-boundary point k = (0.5, 0.5, 0)", "conduction_bottom_at": "near k = (0.67, 0, −0.33)", "valence_spin_splitting_meV": 0, "valence_spin_splitting_coefficient_α_eV_Å": 0, "conduction_spin_splitting_meV": 0, "conduction_spin_splitting_coefficient_α_eV_Å": 0}, "ground_state": {"method": "r²SCAN", "program": "dft", "energy_above_hull_meV_per_atom": 0, "magnetic_order": "none"}, "notes_on_the_results": {"notes": ["Without the coupling, neither edge is a threefold level that lies clear of the other bands, so no split-off energy is given."]}, "run_times": {"this_property": ["r²SCAN+SOC single point with band energies (38 atoms, 16 k-points, with a search for the band edges over many further k-points): 33 min on 16 vCPUs (AMD EPYC)."]}}